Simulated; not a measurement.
{"formula": "K3V2Br2F5", "space_group": "I4/mmm", "property": "refractive index and optical absorption", "method": {"name": "r²SCAN+U by independent particles, moved to HSE06's gap, without excitons, local fields, phonons or spin–orbit coupling", "program": "dft", "known_error": "We have no test on magnets, and in our tests on 54 other crystals with direct gaps over 1.2 eV, it missed the refractive index measured below the gap by 3% on average."}, "notes": ["In a magnet one shift for all transitions is crude, and those within an ion's own shell, which colour many such crystals, are missing.", "The onsets share the error of HSE06's gap. In our tests on 44 magnetic insulators of 3d metals, HSE06 missed the measured gap, mostly an edge of absorption, by 0.7 eV on average, and was usually too wide.", "The remaining notes are on the crystal's structure and ground state.", "In our tests on five chlorides and bromides, the gap in r²SCAN with a U was up to 1.5 eV too narrow. We have tested no fluoride, whose gap may be several eV too narrow.", "r²SCAN+U can choose the wrong magnetic order, or give one to a crystal that really has none."], "caution": "Some of these results are doubtful; see the notes after them.", "structure": {"cell": {"a": 4.258, "c": 24.39}, "sites": [["K", "2a", 0, 0, 0], ["K", "4e", 0, 0, 0.1609], ["V", "4e", 0, 0, 0.4159], ["Br", "4e", 0, 0, 0.3071], ["F", "2b", 0, 0, 0.5], ["F", "8g", 0, 0.5, 0.0805]], "relaxed_in": "r²SCAN+U (U = 1 eV on V)", "starting_structure": "a calculated one from the Alexandria database"}, "values": {"refractive_index_at_long_wavelengths": 1.62, "electronic_permittivity": 2.63, "refractive_index_at_589_nm": 1.64, "refractive_index_at_589_nm_by_polarisation": {"across c": 1.62, "along c": 1.68}, "birefringence_at_long_wavelengths": 0.053, "birefringence_at_589_nm": 0.059, "abbe_number": 50, "onset_of_direct_absorption_at_1_per_μm_eV": 4.65, "onset_above_band_gap_eV": 0.36, "onset_of_direct_absorption_at_10_per_μm_eV": 5.82, "direct_absorption_at_589_nm_per_μm": 0, "efficiency_of_an_ideal_solar_cell_0.5_μm_thick_by_direct_absorption_percent": 0.0}, "ground_state": {"method": "r²SCAN+U", "program": "dft", "energy_above_hull_meV_per_atom": 39, "magnetic_order": "antiferromagnetic"}, "notes_on_the_results": {"notes": ["Every transition is moved up by 0.81 eV, which makes the least direct gap 4.29 eV, as in HSE06. That is also its band gap.", "The transition across r²SCAN+U's least direct gap is weak: its Kane energy 2|p|²/m is 0.01 eV, as a mean over polarisations (0.02 across c and 0.00 along c). That is summed over the 2 transitions within about 0.03 eV of the lowest. The first transition at that point whose mean Kane energy is 1 eV or more lies 2.19 eV higher.", "Direct absorption that is under 1 per μm, but can still matter in a thick piece, begins at the least direct gap of 4.29 eV.", "Some polarisation reaches 1 per μm at 4.57 eV, but from 4.71 to 5.49 eV none does, and only at 5.55 eV do they all. By axis, it is first reached at 5.55 eV across c and 4.57 eV along c. In between, the strongest absorption falls back to 0.07 per μm, at 5.04 eV.", "Up to 11 eV, the mean ε₂, smoothed by 0.1 eV, has 5 peaks, of which the lowest in energy and the most prominent are 0.55 at 5.8 eV, 1.5 at 7.5 eV, 2.4 at 8.3 eV and 3.6 at 9.8 eV.", "A weaker band lies below the main absorption, and the onset at 1 per μm may be either's."]}, "run_times": {"this_property": ["HSE06 single point with band energies (24 atoms, 15 k-points, bands at 6 k-points, spin-polarised): 27 s on 16 vCPUs (AMD EPYC).", "r²SCAN+U single point with independent-particle optics (24 atoms, 100 k-points, 209 bands, k·p interpolation between the k-points, spin-polarised): 93 s on 16 vCPUs (Intel Xeon).", "r²SCAN+U single point with independent-particle optics (24 atoms, 100 k-points, 1 k-point for the optics, 62 empty bands, spin-polarised): 62 s on 16 vCPUs (Intel Xeon).", "Together these used 49 vCPU-minutes."]}}